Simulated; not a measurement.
{"formula": "SrHfO3", "space_group": "I4/mcm", "property": "point defect", "of": {"defect": "N on O's site", "site": ["O", "4a", 0, 0, 0.25]}, "method": {"name": "HSE06 supercell at one k-point, with the atoms held where r²SCAN left them after a search in PBEsol, and corrected for its size", "program": "VASP 6.6.1, with our DFT code for the band gap and the permittivities, and pydefect 0.10.1 for the correction", "known_error": "Only two deep acceptors' levels were checked, which were 0.06 and 0.13 eV deeper than measured."}, "notes": ["Each charge's spin was chosen in PBEsol, at a k-point that splits degenerate levels, so a higher one may be the true one. Only the nearest neighbours are listed, so longer bonds may be left out.", "The remaining notes are on the crystal's structure and ground state.", "A real form can lie above another if it is made at high pressure or temperature. DFT can also misrank two forms, as r²SCAN puts rutile above anatase, and hcp Co above bcc.", "The gap in r²SCAN is typically 20 to 30% too narrow, by our tests.", "With spin–orbit coupling a gap in r²SCAN is usually too narrow, so it needn't be nearer the real one than the gap without."], "caution": "Some of these results are doubtful; see the notes after them.", "structure": {"cell": {"a": 5.742, "c": 8.295}, "sites": [["Sr", "4b", 0, 0.5, 0.25], ["Hf", "4c", 0, 0, 0], ["O", "4a", 0, 0, 0.25], ["O", "8h", 0.1958, 0.6958, 0]], "relaxed_in": "r²SCAN", "starting_structure": "a calculated one from the Materials Project"}, "values": {"host_band_gap_eV": 5.72, "stable_charges": null, "transition_levels": [{"charges": "+3/+2", "above_valence_band_eV": 1.0, "below_conduction_band_eV": 4.72}, {"charges": "+2/0", "above_valence_band_eV": null, "below_conduction_band_eV": null}, {"charges": "0/-1", "above_valence_band_eV": 2.01, "below_conduction_band_eV": 3.71}]}, "ground_state": {"method": "r²SCAN", "program": "our DFT code", "energy_above_hull_meV_per_atom": 7, "magnetic_order": "none"}, "notes_on_the_results": {"notes": ["The perfect crystal gains by a distortion that a defect or a carrier set off in another calculation, so it is probably unstable at 0 K, and these numbers are for the undistorted form.", "Charges from +3 to −1 were calculated, in a supercell of 60 atoms whose images lie 10.0 Å apart. There, at one mean-value k-point, away from Γ, VASP relaxed 17 defect structures with PBEsol, and then, with r²SCAN, the best at each charge that the defect held. A relaxation stops, often at its first step in the second functional, once it is predicted to gain under 4 meV more in the first or 8 meV in the second, and that gain is counted. One that runs out of steps may have up to 50 meV left. The size correction (after Kumagai and Oba) uses a static permittivity of 26 to 38 by axis. Of two sites it is on the one that is lowest at a charge of −1, by 0.20 eV in PBEsol. Its other charges were started only there, and on another site its levels may differ.", "VASP then ran HSE06 on five of the defect's structures and on the perfect cell, with the atoms held. Those are the states that were stable in r²SCAN or might become so, and the hybrid hasn't tested any other charge. The valence-band top is the perfect cell's highest level, moved by r²SCAN's step from its k-point to the true top, and the gap of 5.7 eV is HSE06's by our DFT code. These values leave out spin–orbit coupling, which narrows the ground state's gap by 0.12 eV.", "The study in r²SCAN has these doubts. The closed shell at a charge of +1 came out unstable beside a stable open one, from whose structure it wasn't started. So a lower form or spin of it may have been missed, and its energy and levels aren't settled. The hybrid ran only on its structures, so a level beside a charge of +1 isn't settled here either.", "As the Fermi level rises through the gap, the defect's charge seems to go from +3 to +2, then 0, then −1. (+3/+2) lies 1.00 eV above the valence-band top and 4.72 eV below the conduction-band bottom. (+2/0) isn't settled, and came out 1.68 eV above the valence-band top and 4.04 eV below the conduction-band bottom. It takes more than one electron at once (negative U), and there the charge +1 lies 0.37 eV higher. (0/−1) lies 2.01 eV above the valence-band top and 3.71 eV below the conduction-band bottom.", "Counting from the valence-band top, the study from r²SCAN's energies, in the same gap, has (+3/+2) at 1.05 eV; (+2/0) at 1.53 eV; (0/−1) at 2.03 eV. Not all of that study's levels are settled.", "At a charge of −1, it has 2 Hf at 2.04 Å and 1 Sr at 2.66 Å, where O had 2 Hf at 2.07 Å. At a charge of 0, with one unpaired electron and 73% of the atoms' spin on one N, it has 2 Hf at 2.15 Å and 2 Sr at 2.75 Å, where O had 2 Hf at 2.07 Å and 2 Sr at 2.87 Å. At a charge of +2, with one unpaired electron and 62% of the atoms' spin on one N, it has 1 O at 1.39 Å and 1 Hf at 2.22 Å, where O had 2 Hf at 2.07 Å (of which 1 Hf is now 2.28 Å away), and one O atom has moved 1.5 Å towards the defect's site. At a charge of +3, with two unpaired electrons and 87% of the atoms' spin on one N and one O, it has 1 O at 1.28 Å, where O had 2 Hf at 2.07 Å (of which 2 Hf are now 2.36 Å away), and one O atom has moved 1.6 Å towards the defect's site.", "At a charge of +3, HSE06 leaves a force of 1.1 eV/Å, net of any in the perfect cell, on an atom, so that state might gain up to some tenths of an eV by relaxing.", "HSE06 often makes so wide a gap too narrow, by a few tenths of an eV or, in the widest, by over 2 eV, so levels may lie further from one edge or both than is given, and one just inside the true gap may be missed.", "The remaining notes are on the crystal's structure and ground state.", "The crystal lies 7 meV per atom above another structure of this formula, one from the Materials Project in space group Pnma."]}, "run_times": {"this_property": ["Our DFT code, HSE06 single point with band energies (10 atoms, 75 k-points, bands at 2 k-points): 29 s on 16 vCPUs (AMD EPYC).", "Our DFT code, r²SCAN single point with band energies (10 atoms, 5×5×5 k-mesh, bands at 4 k-points): 9 s on 4 vCPUs (AMD EPYC).", "Our DFT code, r²SCAN DFPT Γ-point phonons, permittivity and Born charges with their ground state (10 atoms, 75 k-points, further k-points of its own for the field's response): 50 s on 4 vCPUs (Intel Xeon 6975P-C).", "pydefect, finite-size charge corrections, 22 runs: 2 to 4 s each on 4 vCPUs, summing to 54 s.", "Its runs, timed or not, include those on the perfect crystal, and the semilocal search for the defect's structures."]}}